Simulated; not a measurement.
{"formula": "Mg6CoMnO8", "space_group": "P4/mmm", "property": "refractive index and optical absorption", "method": {"name": "r²SCAN+U by independent particles, moved to HSE06's gap, without excitons, local fields, phonons or spin–orbit coupling", "program": "dft", "known_error": "We have no test on magnets, and in our tests on 54 other crystals with direct gaps over 1.2 eV, it missed the refractive index measured below the gap by 3% on average."}, "notes": ["In a magnet one shift for all transitions is crude, and those within an ion's own shell, which colour many such crystals, are missing. Its magnetic order, with its orbitals, has less symmetry than the given structure, and so adds to any difference between polarisations. Domains, or warmth, would average that part out.", "The onsets share the error of HSE06's gap. In our tests on 44 magnetic insulators of 3d metals, HSE06 missed the measured gap, mostly an edge of absorption, by 0.7 eV on average, and was usually too wide.", "The remaining notes are on the crystal's structure and ground state.", "In our tests on oxides, the gap in r²SCAN with a U missed measured ones by 0.5 eV on average, and was about as often too wide as too narrow.", "r²SCAN+U can choose the wrong magnetic order, or give one to a crystal that really has none."], "caution": "Some of these results are doubtful; see the notes after them.", "structure": {"cell": {"a": 4.25, "c": 8.493}, "sites": [["Mg", "1a", 0, 0, 0], ["Mg", "1b", 0, 0, 0.5], ["Mg", "4i", 0, 0.5, 0.2472], ["Co", "1c", 0.5, 0.5, 0], ["Mn", "1d", 0.5, 0.5, 0.5], ["O", "2e", 0, 0.5, 0.5], ["O", "2f", 0, 0.5, 0], ["O", "2g", 0, 0, 0.2499], ["O", "2h", 0.5, 0.5, 0.2449]], "relaxed_in": "r²SCAN+U (U = 2.3 eV on Co and 1.7 eV on Mn)", "starting_structure": "a calculated one from the Materials Project"}, "values": {"refractive_index_at_long_wavelengths": 1.8, "electronic_permittivity": 3.24, "refractive_index_at_589_nm": 1.83, "refractive_index_at_589_nm_by_polarisation": {"across c": 1.82, "along c": 1.84}, "birefringence_at_long_wavelengths": 0.018, "birefringence_at_589_nm": 0.024, "abbe_number": 44, "onset_of_direct_absorption_at_1_per_μm_eV": 4.89, "onset_above_band_gap_eV": 1.28, "onset_of_direct_absorption_at_10_per_μm_eV": 5.06, "direct_absorption_at_589_nm_per_μm": 0, "efficiency_of_an_ideal_solar_cell_0.5_μm_thick_by_direct_absorption_percent": 0.1}, "ground_state": {"method": "r²SCAN+U", "program": "dft", "energy_above_hull_meV_per_atom": 16, "magnetic_order": "antiferromagnetic"}, "notes_on_the_results": {"notes": ["Every transition is moved up by 1.24 eV, which makes the least direct gap 3.61 eV, as in HSE06. That is also its band gap.", "The transition across r²SCAN+U's least direct gap is forbidden or nearly so: its Kane energy 2|p|²/m is under 0.01 eV. The first transition at that point whose mean Kane energy is 1 eV or more lies 1.51 eV higher.", "Direct absorption that is under 1 per μm, but can still matter in a thick piece, begins at the least direct gap of 3.61 eV.", "Some polarisation reaches 1 per μm at 4.86 eV, and at 4.96 eV all of them do, a spread of 0.10 eV. By axis, it is first reached at 4.93 eV across c and 4.86 eV along c.", "Up to 11 eV, the mean ε₂, smoothed, has peaks of 1.3 at 5.2 eV, 2.5 at 7.3 eV, 2.2 at 7.7 eV and 2.5 at 9.3 eV.", "The order of its spins splits polarisations that the given structure makes alike, so the spread of the onsets is unsure, and the birefringence may owe something to that order.", "The remaining notes are on the crystal's structure and ground state.", "The lowest calculated mixture of competing phases rests on the fitted energy of Co, with which that metal's compounds are usually off by 0.1 eV for each of its atoms, and seldom by over 0.3. Alloys and other metal-rich compounds of Co are left out in r²SCAN+U, and one of them might lower the mixture."]}, "run_times": {"this_property": ["HSE06 single point with band energies (32 atoms, 24 k-points, bands at 5 k-points, spin-polarised): 69 s on 16 vCPUs (AMD EPYC).", "r²SCAN+U single point with independent-particle optics, 2 runs (32 atoms, 108 k-points, spin-polarised): 97 s (1 k-point for the optics, 62 empty bands) and 2.0 h (96 empty bands) on 16 vCPUs.", "Together these used 33 vCPU-hours."]}}